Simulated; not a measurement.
{"formula": "ScMg2Zr4", "space_group": "Cmmm", "property": "plasma frequency and Fermi velocity", "method": {"name": "r²SCAN", "program": "The DFT code and BoltzTraP2 26.3.1", "known_error": "In our tests on 28 metals, its plasma frequencies missed the measured ones by 13% in the median and were mostly too high, most of all in the magnets Fe and FeSn, at 1.7 and 2.6 times the measured."}, "notes": ["BoltzTraP2 interpolated the bands from 570 irreducible k-points. The sums over the Fermi surface are at 300 K, without spin–orbit coupling. The plasma frequency is Drude's, unscreened. All electrons are taken to have one mean free path λ, which isn't calculated. Correlations that make electrons heavier are left out.", "These are the figures of the magnetic order that is given, and can change much with that order."], "caution": "The crystal's structure or ground state is in some doubt; see the notes after the results.", "structure": {"cell": {"a": 3.12, "b": 34.45, "c": 3.102}, "sites": [["Sc", "2a", 0, 0, 0], ["Mg", "4j", 0, 0.2901, 0.5], ["Zr", "4i", 0, 0.1379, 0], ["Zr", "4j", 0, 0.4277, 0.5]], "relaxed_in": "r²SCAN", "starting_structure": "a calculated one from the Alexandria database"}, "values": {"plasma_frequency_eV": 3.03, "rms_fermi_velocity_1e5_m_per_s": 3.29, "resistivity_times_mean_free_path_1e-16_ohm_m2": 19.3, "lowest_plasma_frequency_eV": 2.19, "highest_plasma_frequency_eV": 3.43, "resistivity_times_mean_free_path_along_best_axis_1e-16_ohm_m2": 14.9, "resistivity_times_mean_free_path_along_worst_axis_1e-16_ohm_m2": 38.5, "spin_polarisation_of_current_percent": -6}, "ground_state": {"method": "r²SCAN", "program": "dft", "energy_above_hull_meV_per_atom": 105, "magnetic_order": "ferromagnetic", "kind_of_order_is_decided_in_this_method": false}, "notes_on_the_results": {"notes": ["The plasma frequency is 3.43 eV along a, 3.32 along c and 2.19 along b, with a root mean square of 3.03.", "The resistivity times λ is 14.9 × 10⁻¹⁶ Ω m² along a, 16.0 along c and 38.5 along b, with a harmonic mean of 19.3.", "The mean plasma frequency is 2.08 eV for the majority spin and 2.21 eV for the minority spin, which add in squares. In these sums the two spins have 0.39 and 0.38 states per eV and atom, with root-mean-square velocities of 3.17 and 3.40 × 10⁵ m/s. With one relaxation time, the current's spin polarisation is 6%, in favour of the minority spin.", "The remaining notes are on the crystal's structure and ground state.", "The magnetic order is undecided, since the lowest states are too close to rank with confidence. DFT often gives a metal weak moments that the real one lacks, so this one's may not be real."]}, "run_times": {"this_property": ["r²SCAN single point with band energies, 5 runs (7 atoms, 484 k-points, spin-polarised): from 20 s (bands at 96 k-points) to 34 s (bands at 570 k-points) on 16 vCPUs (AMD EPYC), summing to 2.2 min.", "BoltzTraP2, band interpolation and Boltzmann transport, 3 runs (7 atoms): from 6 s (16 bands, 263 irreducible k-points) to 8 s (16 bands, 570 irreducible k-points) on 4 vCPUs (AMD EPYC), summing to 21 s.", "Together these used 36 vCPU-minutes."]}}